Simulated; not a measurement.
{"formula": "BaSr2PbS4", "space_group": "Imma", "property": "electric field gradients and quadrupole couplings", "method": {"name": "r²SCAN+rVV10", "program": "dft", "known_error": "In our tests on 74 crystals, 83 quadrupole couplings of various elements lay typically 10% from the measured ones, and within 25% four times in five, though small ones can be far off."}, "notes": ["The gradients are for atoms at rest. Vzz is the tensor's principal value of largest size. A coupling is the size of eQVzz/h, for the isotope's tabulated quadrupole moment Q (Stone, IAEA, INDC(NDS)-0833, 2021). A site's number counts its element's sites in the structure's order.", "Spin–orbit coupling is left out, which can move the gradients at and beside Pb. In our tests it moved some heavy elements' by next to nothing, and Bi's in Bi₂Se₃ by over half.", "We haven't compared a gradient at Pb with measurement, so the known error doesn't cover it.", "The remaining notes are on the crystal's structure and ground state.", "The gap in r²SCAN+rVV10 is typically 20 to 30% too narrow, by our tests.", "With spin–orbit coupling a gap in r²SCAN+rVV10 is usually too narrow, so it needn't be nearer the real one than the gap without."], "caution": "Some of these results are doubtful; see the notes after them.", "structure": {"cell": {"a": 8.622, "b": 8.634, "c": 12.19}, "sites": [["Ba", "4c", 0.25, 0.25, 0.25], ["Sr", "4a", 0, 0, 0], ["Sr", "4d", 0.25, 0.25, 0.75], ["Pb", "4b", 0, 0, 0.5], ["S", "8h", 0, 0.0101, 0.7509], ["S", "8i", 0.2483, 0.25, 0.9951]], "relaxed_in": "r²SCAN+rVV10", "starting_structure": "a calculated one from the Alexandria database"}, "values": {"sites": {"Ba": {"Vzz_1e21_V_per_m2": 1.52, "asymmetry": 0.99, "isotope": "137Ba", "quadrupole_coupling_size_MHz": 8.68, "highest_NQR_line_MHz": 4.99}, "Sr1": {"Vzz_1e21_V_per_m2": -0.9, "asymmetry": 0.57, "isotope": "87Sr", "quadrupole_coupling_size_MHz": 6.62, "highest_NQR_line_MHz": 1.07}, "Sr2": {"Vzz_1e21_V_per_m2": -0.74, "asymmetry": 0.48, "isotope": "87Sr", "quadrupole_coupling_size_MHz": 5.45, "highest_NQR_line_MHz": 0.892}, "Pb": {"Vzz_1e21_V_per_m2": -1.29, "asymmetry": 0.02}, "S1": {"Vzz_1e21_V_per_m2": 4.4, "asymmetry": 0.03, "Vzz_axis": "along c (along its bonds to Pb and Sr)", "isotope": "33S", "quadrupole_coupling_size_MHz": 7.38, "highest_NQR_line_MHz": 3.69}, "S2": {"Vzz_1e21_V_per_m2": -4.4, "asymmetry": 0.09, "Vzz_axis": "along c (along its bonds to Ba and Sr)", "isotope": "33S", "quadrupole_coupling_size_MHz": 7.38, "highest_NQR_line_MHz": 3.69}}}, "ground_state": {"method": "r²SCAN+rVV10", "program": "dft", "energy_above_hull_meV_per_atom": 24, "magnetic_order": "none"}, "notes_on_the_results": {"notes": ["By Löwdin's projections, S1's p orbital along the axis of Vzz holds 1.54 electrons, and the two across it 1.64 each on average; S2's p orbital along the axis of Vzz holds 1.66 electrons, and the two across it 1.57 each on average. These counts move charge from anions to cations, so they compare only between sites with like neighbours, and to about 0.03 electron. In our tests an imbalance of under 0.2 electron followed the gradient poorly.", "Where the asymmetry is near 1, Vzz's sign and axis say little."]}, "run_times": {"this_property": ["r²SCAN+rVV10 single point with electric field gradients (16 atoms, 108 k-points): 16 s on 16 vCPUs (Intel Xeon).", "r²SCAN+rVV10 single point (16 atoms, 108 k-points): 19 s on 16 vCPUs (Intel Xeon).", "Together these used 9.3 vCPU-minutes."]}}